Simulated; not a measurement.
{"formula": "GdFe2Si2", "space_group": "I4/mmm", "property": "magnetic moments under pressure", "method": {"name": "r²SCAN, from cells of slightly less and more volume with the shape and atoms relaxed, at 0 K", "program": "dft", "known_error": "In our tests of r²SCAN on three strongly magnetic metals, the net moment's fall with pressure was within 12% of the measured one in two of them, but three times too small in YFe₂, and in 29 crystals whose d ln m/d ln V was 1 or more, another meta-GGA found no magnetic order in half, and typically differed by a factor of two in the rest."}, "notes": ["The remaining notes are on the crystal's structure and ground state.", "r²SCAN can give a metal moments that are too large, or that the real one lacks, and can choose the wrong order."], "values": {"log_moment_slope_with_log_volume": 0.29, "hydrostatic_bulk_modulus_GPa": 125}, "structure": {"cell": {"a": 3.88, "c": 10.48}, "sites": [["Gd", "2a", 0, 0, 0], ["Fe", "4d", 0, 0.5, 0.25], ["Si", "4e", 0, 0, 0.3842]], "relaxed_in": "r²SCAN", "starting_structure": "a calculated one from the Materials Project"}, "ground_state": {"method": "r²SCAN", "program": "dft", "energy_above_hull_meV_per_atom": 0, "magnetic_order": "ferromagnetic"}, "notes_on_the_results": {"notes": ["With 2% less and more volume (steps of 0.02 in ln V), and the shape and atoms relaxed, in the same magnetic order, the pressure changes by +2.62 and −2.39 GPa, which is a bulk modulus of 125 GPa. Each 1% of volume changes a by 0.34% and c by 0.32%.", "The integral of the spin density's size, which is 2.60 μB per atom, changes by −0.58% when squeezed and by +0.60% when stretched, so d ln m/d ln V is 0.29. The net moment changes by −0.044 and +0.049 μB per formula unit."]}, "run_times": {"this_property": ["r²SCAN relaxation in a fixed cell, 5 runs (5 atoms, 1,125 k-points, spin-polarised): from 8 s (1 step) to 13 s (3 steps) on 16 vCPUs (AMD EPYC), summing to 50 s."]}}